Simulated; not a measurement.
{"formula": "InCrSe3", "space_group": "P2_1/m", "property": "magnetic ordering temperature, exchange couplings and magnons", "method": {"name": "r²SCAN+rVV10 fit to collinear orders' energies, with a classical Monte Carlo", "program": "The DFT code and UppASD 6.0.2", "known_error": "On insulators in our tests, it came within a quarter of the measured ordering temperature for 8 of 17, and was mostly too high."}, "notes": ["The couplings are from the energies of collinear orders, with the relaxed crystal held. 15 runs were made, in cells of up to 20 atoms. The k-meshes have 48 to 96 points.", "The Curie–Weiss temperature is much rougher than an ordering temperature, and can have the wrong sign where couplings compete.", "A coupling's neighbours are the number of such pairs that an atom of its first site has, on average.", "The model lacks the coupling between spins two steps apart along a row of neighbours that repeats every 3.80 Å. Where other fits of ours had such a coupling, it made 23 of 149 otherwise stable orders unstable, so a spiral isn't ruled out for the crystal.", "With the same couplings, quantum spins S would have mean-field and Curie–Weiss temperatures (S + 1)/S times as large as these classical ones.", "For Cr, Mn, Fe and Ni, r²SCAN's couplings are about 1.2 to 2.2 times too strong (judging by Alaei et al., arXiv:2504.15764). Classical spins order too low, which partly hides that in the temperature.", "The remaining notes are on the crystal's structure and ground state.", "Without a U, the gap in r²SCAN+rVV10 of a compound with moments on an open d shell can be several times too narrow.", "r²SCAN+rVV10 can choose the wrong magnetic order, or give one to a crystal that really has none."], "caution": "Some of these results are doubtful; see the notes after them.", "values": {"neel_temperature_K": 100, "mean_field_temperature_K": 216, "curie_weiss_temperature_K": 90, "model_keeps_the_order": true, "magnon_bandwidth_meV": 64, "fastest_magnon_speed_km_per_s": 10.0, "mean_spins_with_what_they_induce_μB": {"Cr": 3.0}, "chief_couplings": [{"pair": "Cr–Cr", "distance_Å": 3.65, "neighbours": 2, "spins": "opposed", "J_meV": -3.5}, {"pair": "Cr–Cr", "distance_Å": 3.8, "neighbours": 2, "spins": "parallel", "J_meV": 19.8}, {"pair": "Cr–Cr", "distance_Å": 6.71, "neighbours": 2, "spins": "opposed", "J_meV": -4.5}]}, "structure": {"cell": {"a": 6.71, "b": 3.798, "c": 9.084, "beta": 89.42}, "sites": [["In", "2e", 0.0905, 0.25, 0.2735], ["Cr", "2e", 0.4185, 0.25, 0.6616], ["Se", "2e", 0.1233, 0.25, 0.8373], ["Se", "2e", 0.4536, 0.25, 0.1804], ["Se", "2e", 0.7362, 0.25, 0.4994]], "relaxed_in": "r²SCAN+rVV10", "starting_structure": "a calculated one from the Alexandria database"}, "ground_state": {"method": "r²SCAN+rVV10", "program": "dft", "energy_above_hull_meV_per_atom": 46, "magnetic_order": "antiferromagnetic"}, "notes_on_the_results": {"notes": ["They are fitted to E = −Σ J e·e over pairs of unit vectors, so a positive J favours parallel spins. There are 5 couplings, out to 6.7 Å, which take in those of longer bonds. Of the couplings, 2 are too small to tell from none, and taken as none. The fit has no separate term for one bond within that reach, at 6.50 Å, so its coupling is either missing or taken in by others. The fit misses the energies by 2.5 meV per spin, where those energies span 51 meV per spin. So large a misfit could hide weak couplings that matter, so the results are rough.", "All of one atom's couplings add up to: Cr +55.8 meV. In such a sum each counts as positive where it favours this order. In the model, parallel spins lie 16 meV per spin above this order, with the structure held.", "In the model this order is stable against every small turn, so no spiral, canting or other order lies lower.", "In one direction its order has next to no stiffness, since its layers or chains are hardly coupled or since couplings cancel, and a lone layer or chain of such spins never quite orders. So the Monte Carlo's figure is only an estimate: the temperature at which the order spreads across the finite sample that was simulated, or across one of its layers. Whether and where the real crystal orders would depend on its anisotropy and on quantum fluctuations, which are left out.", "The magnons are from linear spin-wave theory without anisotropy. The long waves' speed in the slowest direction couldn't be settled.", "The remaining notes are on the crystal's structure and ground state.", "Another structure of this formula, one built by analogy with a form of GaCrSe₃, in space group Pnma, lies 15 meV per atom below the crystal."]}, "run_times": {"this_property": ["r²SCAN+rVV10 single point, 15 runs (spin-polarised): from 8 s to 26 s (both of those: 20 atoms, 48 k-points) on 16 vCPUs, summing to 3.9 min.", "UppASD, classical Heisenberg Monte Carlo temperature scan with the model's ground state and spin waves (4 spins and 12 couplings per cell, supercells of some thousands of spins): 26 s on 16 vCPUs (AMD EPYC).", "Together these used 69 vCPU-minutes."]}}